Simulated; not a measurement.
{"formula": "PbSn3Te4", "space_group": "Pm-3m", "property": "barrier to an ion's migration", "of": {"ion": "Te", "charge": -2, "mechanism": "vacancy", "path": "the easiest"}, "method": {"name": "r²SCAN+rVV10 in a supercell, on paths from nudged elastic bands in the learned potential PET-MAD", "program": "The DFT code, with UPET 0.3.1 and ASE 3.30 for the paths", "known_error": "For doubly charged ions in crystals without moments we have compared only four barriers with measurements, which plain r²SCAN missed by 0.1 to 0.3 eV, three of them too low."}, "notes": ["Within one search, any second potential only recalculates the energies, with no atom moved, and its figures aren't given here.", "The values leave out spin–orbit coupling.", "The remaining notes are on the crystal's structure and ground state.", "Without spin–orbit coupling, the gap in r²SCAN+rVV10 of a compound of Pb, Bi or Po can be far wider than the real one, as it is in PbTe and Bi₂Te₃."], "caution": "Some of these results are doubtful; see the notes after them.", "values": {"barrier_eV": null}, "structure": {"cell": {"a": 6.375}, "sites": [["Pb", "1a", 0, 0, 0], ["Sn", "3c", 0, 0.5, 0.5], ["Te", "1b", 0.5, 0.5, 0.5], ["Te", "3d", 0.5, 0, 0]], "relaxed_in": "r²SCAN+rVV10", "starting_structure": "an ordered model of a disordered alloy, made by putting other elements into a structure from the Materials Project or the Crystallography Open Database and relaxing it with the learned potential PET-OMat"}, "ground_state": {"method": "r²SCAN+rVV10", "program": "dft", "energy_above_hull_meV_per_atom": 5, "magnetic_order": "none"}, "notes_on_the_results": {"notes": ["No barrier is given, since with the charge of Te as a simple ion, the vacancy's supercell has no gap left, so either that isn't its charge or the supercell is too small.", "The search ran in the learned potential PET-MAD, in a supercell of 64 atoms that repeats every 12.7 Å, with the crystal's lattice held. The vacancy is made by removing Te²⁻, against a uniform background charge. The crystal's gap is too narrow to tell whether the vacancy keeps that charge, or passes some of it to the bands.", "As the potential relaxes it in this supercell, without DFT, the vacancy is lowest at Te2. It is 0.32 eV higher at Te1. In r²SCAN+rVV10, Te2 is the lowest, and Te1 is 0.07 eV higher.", "Energies are counted from the vacancy's lowest form, and the potential's values, in the same supercell, are in brackets. Those come from structures that the potential relaxed and DFT didn't. The vacancy's hop calculated in r²SCAN+rVV10 is one from Te2 to Te1, of 4.51 Å along ⟨110⟩, with its saddle at 1.02 eV (1.19).", "The potential's own energies, on structures that it relaxed and DFT didn't, give 1.19 eV in this supercell. Taken as they stand, DFT's give a path in all three directions at 1.02 eV. That figure fails a check, so it may be far off, and doesn't count as a value.", "The potential's own figures are also in doubt, since the vacancy's forms shift against each other by 0.56 eV between supercells of 64 and 256 atoms."]}, "run_times": {"this_property": ["The learned potential PET-MAD, relaxations and nudged elastic bands for a vacancy's hops (63 atoms, at least 4 paths, minima and saddles relaxed again with 255 atoms): 7.6 min on 16 vCPUs (Intel Xeon).", "The learned potential PET-MAD, finite-difference Hessian to precondition DFT's steps, 3 runs (63 atoms): 40 to 45 s each on 4 vCPUs (AMD EPYC), summing to 2.2 min.", "r²SCAN+rVV10 single point, 13 runs (63 atoms, 4 k-points, charged cell): 13 to 24 s each on 16 vCPUs (AMD EPYC), summing to 4.3 min.", "Together these used 3.3 vCPU-hours."]}}